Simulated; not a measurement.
{"property": "capture of carriers at a defect's level", "host": "α-Al₂O₃", "formula": "Al2O3", "space_group": "R-3c", "defect": "Ge on a site of Al next to La on a site of Al", "symbol": "Ge_Al–La_Al", "level": "(+1/0)", "series": ["Capture at the levels of Ge_Al–La_Al in α-Al₂O₃", "Capture at the (+1/0) level of Ge_Al in α-Al₂O₃, alone and with a neighbouring defect", "Capture at the (+1/0) level of La_Al in α-Al₂O₃, alone and with a neighbouring defect"], "method": "Every value is calculated by DFT, and not measured, in our plane-wave PAW DFT code. Each is under its method's name: the screened hybrid HSE06; DD-r²SCAN, which is r²SCAN with a share of 1/ε∞ = 0.322 of unscreened exact exchange; the middle-range hybrid HISS; or plain r²SCAN, whose gap is too narrow. The cell has 190 sites, on r²SCAN's lattice, with one mean-value k-point and smooth cutoffs centred on 510 eV (HSE06 and HISS) and 540 eV (DD-r²SCAN and r²SCAN). Each charge's start came from a search of many sites, shapes and spins in r²SCAN and HSE06, on an earlier build. HSE06 relaxed those starts. To find two states that a downhill path joins, one charge's structure is then given the other charge and relaxed. Each method relaxed both states at those spins, and followed each along the line through the minima, with closed shells kept unpolarised. Lower electronic states were searched for at both minima's structures, and not at the other points. The points take a looser SCF tolerance than the default, which moved a test's energy by under 0.2 meV. Where the carrier leaves its orbital on the defect, the difference of the two curves is extended as a straight line. Levels have Kumagai and Oba's correction (Phys. Rev. B 89, 195205), and count from that method's own band edges. The ions beyond the cell are added, as a second vibration that a point charge displaces, to the relaxation energies, Huang–Rhys factors, light, barriers and cross-sections. Cross-sections follow Alkauskas, Yan and Van de Walle (Phys. Rev. B 90, 075202), on each method's anharmonic curves. All take HSE06's electron–phonon coupling with the bands within 26 meV of the edge, uncorrected for the cell's charge, and a point charge's Sommerfeld factor at HSE06's harmonic mean mass. That analysis is by our own code. There is no spin–orbit coupling, dispersion term, vibrational entropy or narrowing of the gap by vibrations.", "lab_check": {"result": "This kind missed most of the marks that were set before it was compared with measurements. Only its levels passed. The figures are HSE06's, mostly for Si, Ge and GaN, and no gate oxide or silicon nitride was checked.", "levels": "Passed in HSE06 and DD-r²SCAN, and missed in the other two. 55 of 57 were found, and missed by 0.13 eV on average (10% of the gap), and by up to 0.67. DD-r²SCAN's missed by 0.13, HISS's by 0.18 and r²SCAN's by 0.28. Differences within a host missed by 0.14 eV, which is 90% of their mean size, though those over 0.2 eV had the right sign in 93% of pairs. The only three in oxides (Ga₂O₃ and ZnO) were all about 0.4 eV too shallow (34 to 71% of their depth). HSE06's gaps of GaN and AlN are 8% too narrow, and the other hybrids' 5 to 16% too wide. Oxides' gaps may be further off.", "relaxation_energies": "Missed. 20 were too large by 0.17 eV on average (53% of the measured mean), as an offset and not a factor, and the other hybrids' were larger still. In GaN about 0.07 eV of that comes from how the measured ones are defined. Changes within a host were good to 28%, and those over 0.1 eV had the right sign in 96% of pairs. Ten phonon energies were 37% too low, largely as they leave out the ions beyond the cell.", "light": "Missed. All 16 energies were too low, by 0.45 eV on average (17%; DD-r²SCAN's missed by 12% and HISS's by 11%) and by up to 1.3 in ZnO, though changes over 0.2 eV within a host all had the right sign. Ten widths in GaN were within 11% on average, but their order was unreliable.", "cross_sections": "Missed badly. 30 of 44 got a value. The 16 that release under three times their relaxation energy were off by a median factor of 10, and by up to 10⁵. The other 14 were off by a median factor of about 6,000, and by up to 10¹⁰ or more, nearly all too low, as were all 7 at attractive centres.", "barriers": "Missed. The cross-sections' own had a value for only 11, which missed by 0.02 eV on average, or as much as their size. Of the 16 classical barriers on the curves, 8 were under 0.1 eV, and the rest were 0.12 to 2.3 eV. So a high barrier or a small cross-section here doesn't show that the real capture is slow."}, "known_error": "A random sample, of 69 levels of 25 defects, was repeated in HSE06 in a cell about twice as large, at one k-point. In gaps over 2 eV the levels moved by 0.3% of the gap on average, the relaxation energies by 1.5% of their mean and the barriers by 5% of theirs. In narrower gaps those were 1.3%, 7% and 27%, the last mostly in a few cases. Cross-sections typically moved under twofold, but at worst by over 10⁵ (in Ge). By the later, fuller set of those repeats, about one in nine distances between the minima, and one in seven Huang–Rhys factors, moved by 10% or more. Searching 26 crossings in all coordinates changed their barriers by about 20% of their mean, and lowered 5 by over 0.1 eV. In a small cell, VASP's HSE06 repeated 172 sums of the two relaxation energies to 0.3% of their mean in the wider gaps, and to 0.5% in the narrower. In one more it ended in another electronic state, and was 55% higher. A barrier that rests on an extended curve is rough. Searching 61 defects again, with three times the random moves, found a lower state at 7 of their 183 stable charges (4%).", "definitions": "Q is the mass-weighted distance along the straight line from the higher charge's minimum (x = 0) to the lower's (x = 1). A charge's relaxation energy is its energy at the other's structure above its own minimum. Its phonon energy is from the cell's curvature along Q about that minimum, and its Huang–Rhys factor counts the phonons in its relaxation. A barrier on the curves is the least classical energy at which the two states meet, with the carrier at its band's edge. Tunnelling or a crossing off the line can make a real activation energy far lower, and a repulsive centre's field adds to it. Marcus's is (released − λ)²/4λ, for the mean relaxation energy λ, where the two are within twofold. A capture is inverted if it releases more than the final charge's relaxation energy. Light's energies are vertical ones, between the level and that band's edge. They're given where they lie in the gap and both charges keep the carrier on the defect, and don't show that it glows. A width is at half height, for a Gaussian. It takes one vibration along the line for all those in the cell, and so is narrower than they would give wherever soft and stiff ones both take part. A cross-section is for direct capture by many phonons alone, into one final structure, and is the coefficient over √(3kT/m), with the density-of-states mass. It leaves out capture through excited or hydrogen-like states, other vibrations, Auger capture and light, so a real one can be far larger. The carrier is taken to be in its band, though many oxides trap holes by themselves. A host's atom between the sites, with an empty site beside it, has sometimes just swung aside by about 1 Å, with its bonds whole. A small v is a vacancy.", "notes_with_values_in_HSE06_unless_they_name_another_method": ["Some of these results are doubtful; see the notes after them."], "band_gap_eV": {"HSE06": 8.11, "DD-r²SCAN": 10.15, "HISS": 9.45, "r²SCAN": 7.15}, "level_above_valence_band_eV": {"HSE06": 6.18, "DD-r²SCAN": 7.41, "HISS": 7.0, "r²SCAN": 5.33}, "distance_between_the_minima_u½Å": {"HSE06": 1.8, "DD-r²SCAN": 1.84, "HISS": 1.81, "r²SCAN": 1.8}, "longest_move_of_an_atom_Å": {"HSE06": 0.18, "DD-r²SCAN": 0.21, "HISS": 0.2, "r²SCAN": 0.19}, "part_of_each_relaxation_energy_from_ions_beyond_the_cell_eV": 0.39, "states": [{"charge": 1, "net_spin_μB": 0, "structure_in_HSE06": "One Ge lies on a 6-fold site of Al, with 6 O at 1.88 to 1.92 Å. One La lies 0.62 Å from a 6-fold site of Al, with 9 O at 2.13 to 2.79 Å. Those two atoms are 3.17 Å apart.", "relaxation_energy_eV": {"HSE06": 2.0, "DD-r²SCAN": 2.23, "HISS": 2.2, "r²SCAN": 1.94}, "phonon_energy_meV": {"HSE06": 69, "DD-r²SCAN": 73, "HISS": 73, "r²SCAN": 68}, "Huang_Rhys_factor": {"HSE06": 27.0, "DD-r²SCAN": 29.0, "HISS": 28.0, "r²SCAN": 26.0}}, {"charge": 0, "net_spin_μB": 1, "structure_in_HSE06": "One Ge lies on a 6-fold site of Al, with 6 O at 2.03 to 2.04 Å. One La lies 0.56 Å from a 6-fold site of Al, with 9 O at 2.14 to 2.84 Å. Those two atoms are 3.17 Å apart.", "relaxation_is_a_rough_one_from_an_extended_curve_in": "HSE06 and r²SCAN", "relaxation_energy_eV": {"HSE06": 1.95, "DD-r²SCAN": 2.17, "HISS": 2.19, "r²SCAN": 1.84}, "phonon_energy_meV": {"HSE06": 64, "DD-r²SCAN": 67, "HISS": 67, "r²SCAN": 62}, "Huang_Rhys_factor": {"HSE06": 28.0, "DD-r²SCAN": 30.0, "HISS": 30.0, "r²SCAN": 27.0}}], "electron_capture": {"reaction": "Ge_Al–La_Al(+1) + e⁻ → Ge_Al–La_Al(0)", "centre": "attractive", "energy_released_eV": {"HSE06": 1.94, "DD-r²SCAN": 2.74, "HISS": 2.45, "r²SCAN": 1.82}, "barrier_rests_on_an_extended_curve_in": "HSE06, DD-r²SCAN, HISS and r²SCAN", "barrier_on_the_curves_eV": {"HSE06": 0.0, "DD-r²SCAN": 0.05, "HISS": 0.01, "r²SCAN": 0.0}, "Marcus's_barrier_eV": {"HSE06": 0.0, "DD-r²SCAN": 0.03, "HISS": 0.01, "r²SCAN": 0.0}, "emitted_light_eV": {"DD-r²SCAN": 0.56, "HISS": 0.26}, "absorbed_light_that_frees_the_carrier_eV": {"HSE06": 3.93, "DD-r²SCAN": 4.96, "HISS": 4.65, "r²SCAN": 3.76}, "doubts_on_the_cross_section": "A value over 1.1e-13 cm² passes what s-wave scattering allows at 300 K, so it only shows that the capture is very fast.", "direct_multiphonon_cross_section_at_300_K_cm²": {"HSE06": 1.4e-12, "DD-r²SCAN": 5.6e-13, "HISS": 1.2e-12, "r²SCAN": 1.4e-12}, "its_range_among_the_hybrids_in_decades": 0.4, "in_HSE06": {"coupling_eV_per_u½Å": 0.22, "coupling_taken_at": "Ge_Al–La_Al(0)", "Sommerfeld_factor_at_300_K": 10.0, "coefficient_at_300_K_cm³_per_s": 2.5e-05, "cross_section_cm²": {"150 K": 2.8e-12, "450 K": 8.3e-13}, "its_activation_energy_near_300_K_eV": -0.03}}, "hole_capture": {"reaction": "Ge_Al–La_Al(0) + h⁺ → Ge_Al–La_Al(+1)", "centre": "neutral", "energy_released_eV": {"HSE06": 6.18, "DD-r²SCAN": 7.41, "HISS": 7.0, "r²SCAN": 5.33}, "barrier_on_the_curves_eV": {"HSE06": "over 2.5", "DD-r²SCAN": "over 2.5", "HISS": "over 2.5"}, "Marcus's_barrier_eV": {"HSE06": 2.23, "DD-r²SCAN": "over 2.5", "HISS": "over 2.5", "r²SCAN": 1.56}, "emitted_light_eV": {"HSE06": 4.18, "DD-r²SCAN": 5.19, "HISS": 4.8, "r²SCAN": 3.39}, "its_width_at_0_K_eV": {"HSE06": 0.86, "DD-r²SCAN": 0.91, "HISS": 0.91, "r²SCAN": 0.84}, "absorbed_light_that_frees_the_carrier_eV": {"DD-r²SCAN": 9.59, "HISS": 9.18}, "doubts_on_the_cross_section": "In HSE06 the capture releases over three times its relaxation energy, where one vibration gives far too little, and other routes usually take over.", "direct_multiphonon_cross_section_at_300_K_cm²": {"HSE06": "under 1e-24", "DD-r²SCAN": "under 1e-24", "HISS": "under 1e-24", "r²SCAN": "under 1e-24"}, "in_HSE06": {"coupling_eV_per_u½Å": 0.061, "coupling_taken_at": "Ge_Al–La_Al(0)", "Sommerfeld_factor_at_300_K": 1.0}}, "agreement_between_methods": {"the_level_lies": {"in the gap's upper half": "HSE06, DD-r²SCAN, HISS and r²SCAN"}, "the_lower_barrier_on_the_curves_is": {"the electron's": "HSE06, DD-r²SCAN, HISS and r²SCAN"}, "the_electron's_capture_is": {"not inverted": "HSE06 and r²SCAN", "inverted": "DD-r²SCAN and HISS"}, "the_hole's_capture_is": {"inverted": "HSE06, DD-r²SCAN, HISS and r²SCAN"}, "range_of_λ_among_the_hybrids_as_percent_of_its_mean": 11}, "atoms_in_HSE06": {"orbital_that_takes_the_carrier": "By Löwdin's projections at x = 0.5 and one k-point, which can make like atoms differ, it has 45% on Ge1 (mostly s), 8% on O3 (mostly p), 8% on O2 (mostly p), 8% on O1 (mostly p), 5% on O6 (mostly p) and 5% on O4 (mostly p), and 2% on the half of the atoms that is furthest from the defect.", "bonds_and_near_distances_that_change_most_Å_from_+1_to_0": ["O3–Ge1 1.879 → 2.031", "O2–Ge1 1.879 → 2.030", "O1–Ge1 1.879 → 2.030", "O4–Ge1 1.919 → 2.041", "O6–Ge1 1.919 → 2.041", "O5–Ge1 1.919 → 2.040"], "columns": "atom | place at x = 0, in Å from the defect's middle | move to x = 1, in Å | moments at x = 0 and 1, in μB | Bader charges likewise", "nearest_atoms": ["Ge1 | 0.00 0.00 1.59 | 0.00 0.00 0.05 | 0.00 0.36 | 2.59 1.95", "La1 | 0.00 0.00 -1.59 | 0.00 0.00 0.05 | 0.00 0.00 | 2.10 2.10", "O1 | 1.63 -0.10 2.51 | 0.18 -0.02 0.03 | 0.00 0.11 | -1.58 -1.62", "O2 | -0.91 -1.36 2.51 | -0.11 -0.14 0.03 | 0.00 0.11 | -1.58 -1.62", "O3 | -0.73 1.47 2.51 | -0.07 0.17 0.03 | 0.00 0.11 | -1.58 -1.62", "O4 | 0.79 1.31 0.43 | 0.03 0.07 -0.06 | 0.00 0.06 | -1.56 -1.57", "O5 | 0.74 -1.34 0.43 | 0.04 -0.06 -0.06 | 0.00 0.06 | -1.56 -1.57", "O6 | -1.53 0.03 0.43 | -0.07 -0.01 -0.06 | 0.00 0.06 | -1.56 -1.57", "O7 | -1.14 1.79 -1.83 | -0.01 -0.01 -0.01 | 0.00 0.00 | -1.63 -1.63", "O8 | -0.97 -1.88 -1.83 | 0.01 0.00 -0.01 | 0.00 0.00 | -1.63 -1.63", "O9 | 2.12 0.10 -1.83 | 0.00 0.01 -0.01 | 0.00 0.00 | -1.63 -1.63"]}, "curves_in_HSE06": {"columns": "x | Q in u½Å | the cell's energy in eV above its own minimum, of Ge_Al–La_Al(+1) | of Ge_Al–La_Al(0). Brackets mark a point that the curve leaves out, as one charge's electrons are changing their state there or before it, and a dash one that wasn't obtained.", "points": ["-1.10 | -1.98 | 2.620 | –", "-0.83 | -1.49 | 1.416 | –", "-0.56 | -1.00 | 0.616 | (2.631)", "-0.28 | -0.51 | 0.154 | (2.073)", "0.00 | 0.00 | 0.000 | (1.488)", "0.25 | 0.45 | 0.111 | 0.886", "0.50 | 0.90 | 0.428 | 0.398", "0.75 | 1.35 | 0.931 | 0.099", "1.00 | 1.80 | 1.601 | 0.000", "1.30 | 2.33 | 2.586 | 0.135", "1.63 | 2.93 | 3.898 | 0.590", "1.97 | 3.55 | 5.484 | 1.387", "2.35 | 4.23 | 7.397 | 2.584"]}, "host_crystal": {"primitive_cell_Å": ["-4.7596 0.0000 0.0000", "2.3798 -4.1219 0.0000", "-2.3798 1.3740 4.3321"], "supercell_matrix": [[-2, -3, -1], [0, 2, -1], [3, 0, -1]], "nearest_image_Å": 12.7, "means_over_directions_in_r²SCAN": {"optical_permittivity": 3.1, "static_permittivity": 10.1, "mean_longitudinal_optical_phonon_meV": 108}, "masses_of_one_band_and_valley_in_HSE06": {"electron": {"density_of_states": 0.38, "harmonic_mean": 0.38}, "hole": {"density_of_states": 2.1, "harmonic_mean": 0.9}}}, "notes_on_the_results": {"notes_with_values_in_HSE06_unless_they_name_another_method": ["This Ge_Al–La_Al(0) lies 0.03 eV above the lowest that was found at that charge. The level between the two charges' lowest states is at 6.15 eV from the valence band's edge.", "Ge_Al–La_Al(0) is never the lowest charge (a negative U), by at least 0.52 eV: +1 and -1 are equal at 5.63 eV from the valence band's edge.", "When the lowest Ge_Al–La_Al(0) was given a hole, it relaxed to a state 0.33 eV above the lowest Ge_Al–La_Al(+1)."]}, "run_times": ["HSE06 relaxation and search for lower electronic states in our DFT code, 4 runs (190 atoms): 21 to 34 s each on one H100.", "HSE06 in our DFT code: both charges' relaxations, the points of both curves, and the searches for lower electronic states (190 atoms): 147 s on one H100.", "HSE06 relaxation of the perfect supercell, and band edges in the primitive cell, in our DFT code (190 atoms): 22 s on one H200.", "HSE06 electron–phonon couplings with the band edges in our DFT code (190 atoms): 112 s on one H100.", "DD-r²SCAN in our DFT code: both charges' relaxations, the points of both curves, and the searches for lower electronic states (190 atoms): 197 s on one H100.", "DD-r²SCAN relaxation of the perfect supercell, and band edges in the primitive cell, in our DFT code (190 atoms): 14 s on one H200.", "HISS in our DFT code: both charges' relaxations, the points of both curves, and the searches for lower electronic states (190 atoms): 217 s on one H100.", "HISS relaxation of the perfect supercell, and band edges in the primitive cell, in our DFT code (190 atoms): 28 s on one H200.", "r²SCAN in our DFT code: both charges' relaxations, the points of both curves, and the searches for lower electronic states (190 atoms): 572 s on 32 vCPUs (AMD EPYC 9755).", "r²SCAN relaxation of the perfect supercell, and band edges in the primitive cell, in our DFT code (190 atoms): 12 s on 32 vCPUs (AMD EPYC)."]}